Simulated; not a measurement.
{"material": "amorphous Sb₂₃Ge₆Se₄₈.₃Te₂₂.₇", "family": "chalcogenide glasses", "design": {"Ge": 6, "As": 0, "Sb": 23, "Si": 0, "Ga": 0, "chalcogens": {"Se": 68, "Te": 32}}, "nominal_atomic_percent": {"Sb": 23, "Ge": 6, "Se": 48.28, "Te": 22.72}, "method": "Two learned potentials were used, both NEPs fitted to r²SCAN-D3. The second is the first, fitted further with 1,739 structures of Sb with S, Se or Te. The first cooled 16 melts of about 400 atoms from 1400 K at 0.5 K/ps in LAMMPS. The second cooled 16 melts of about 400 atoms from 1400 K at 0.5 K/ps in LAMMPS. The melts were cooled under 0.1 GPa, which was then released. The density and the number density are the first potential's, at 300 K, over the 16 of its glasses that stayed amorphous. The neighbours are the second's, at 300 K, over the 16 of its own that stayed amorphous, and its density is given apart, as that hasn't been compared with measurements. The mean coordination counts an atom's neighbours, which lie within 1.18 times the sum of the covalent radii. The neighbours are counted in the same way. The rest are means over small cells of about 79 atoms, which the second potential quenched faster, at its own density. r²SCAN-D3 in the DFT code relaxed the atoms without spin, with the volume held, and HSE06 was run on the result. A gap lies between a cell's highest filled and lowest empty levels at Γ. The gap without tail states leaves about four orbitals per hundred atoms out of each band. The formation energy is from the elements' crystals, with no correction. The quench is many orders of magnitude faster than any real melt's, and the glass has no hydrogen or pores, so a deposited film may be denser or lighter. This composition may crystallise or unmix when it is really melted. The potentials' structures are approximate, which can leave the gaps a little too narrow, and the second's haven't been compared with measurements.", "check_against_measurements": {"summary": "This method's density was compared with 44 bulk chalcogenide glasses. It was 5% low on average and 12% low at worst, and a change between any two was off by 4.4% (root mean square). Between like glasses of one series it did no better than keeping the volume of an atom constant. The error follows the composition, for a reason that is unchecked. Ge–As–Se glasses with at most 25% Ge and at least 60% Se were 6 to 10% too light and GeS₂ 12%, while selenides with 33 to 40% Ge were within 2%, glasses with Ga within about 3%, and tellurides 0 to 5% too light. The number density is the same quantity over the known mean mass, so it has the same errors. No deposited film was compared, and nor was any gap, formation energy or coordination number.", "properties": {"density": {"bar": "met", "least_change_taken_as_resolved": "13%"}, "number density": {"bar": "met", "least_change_taken_as_resolved": "13%"}}}, "density_g_per_cm3": {"mean": 5.121, "standard_error": 0.006}, "atoms_per_nm3": {"mean": 31.0, "standard_error": 0.037}, "mean_coordination": {"mean": 2.496, "standard_error": 0.007}, "formation_energy_ev_per_atom": {"mean": -0.104, "standard_error": 0.004}, "r2scan_gap_ev": null, "r2scan_gap_without_tail_states_ev": {"mean": 1.35, "standard_error": 0.045}, "hse06_gap_ev": null, "hse06_gap_without_tail_states_ev": {"mean": 1.747, "standard_error": 0.053}, "each_glass_density_g_per_cm3": [5.12, 5.129, 5.141, 5.089, 5.098, 5.112, 5.113, 5.113, 5.151, 5.143, 5.101, 5.141, 5.133, 5.13, 5.066, 5.155], "neighbours": {"Ge": {"Ge": {"number": 0.005, "distance_angstrom": 2.529}, "Sb": {"number": 0.005, "distance_angstrom": 2.797}, "Se": {"number": 3.617, "distance_angstrom": 2.393}, "Te": {"number": 0.37, "distance_angstrom": 2.637}}, "Sb": {"Ge": {"number": 0.001, "distance_angstrom": 2.797}, "Sb": {"number": 0.003, "distance_angstrom": 3.25}, "Se": {"number": 2.9, "distance_angstrom": 2.681}, "Te": {"number": 0.361, "distance_angstrom": 2.972}}, "Se": {"Ge": {"number": 0.45, "distance_angstrom": 2.393}, "Sb": {"number": 1.382, "distance_angstrom": 2.681}, "Se": {"number": 0.032, "distance_angstrom": 2.374}, "Te": {"number": 0.24, "distance_angstrom": 2.59}}, "Te": {"Ge": {"number": 0.098, "distance_angstrom": 2.637}, "Sb": {"number": 0.366, "distance_angstrom": 2.972}, "Se": {"number": 0.51, "distance_angstrom": 2.59}, "Te": {"number": 1.183, "distance_angstrom": 2.814}}}, "small_cells": {"asked": 6, "relaxed": 6, "with_hse06": 6, "whose_relaxation_ended_early": 0, "with_crystalline_order": 0}, "second_potentials_density_g_per_cm3": {"mean": 5.117, "standard_error": 0.008}, "notes_on_the_results": {"why_null": "Values of r2scan_gap_ev and hse06_gap_ev that aren't known to be sound are left out."}, "run_times": ["the first learned potential's quench at 0.5 K/ps in LAMMPS, 4 melts to a run, 4 runs (400 to 401 atoms): 5,556 to 7,801 s each on 4 vCPUs (AMD EPYC, Intel Xeon).", "the second learned potential's quench at 0.5 K/ps in LAMMPS, 16 melts to a run: 8,188 s on 16 vCPUs (AMD EPYC).", "the second learned potential's quench of small cells in LAMMPS, 6 cells to a run: 98 s on 8 vCPUs (AMD EPYC).", "r²SCAN-D3 relaxation of the atoms in the DFT code, 6 cells to a run: 742 s on 16 vCPUs (Intel Xeon).", "HSE06 single point, 6 cells to a run: 480 s on 16 vCPUs (Intel Xeon).", "r²SCAN-D3 single point, 6 cells to a run: 118 s on 16 vCPUs (Intel Xeon)."]}